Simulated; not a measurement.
{"formula": "TiV3N4", "space_group": "Pm-3m", "property": "vacancy", "of": {"defect": "Ti vacancy", "charge": 0}, "method": {"name": "r²SCAN supercell, relaxed in a fixed cell", "program": "dft", "known_error": "In 25 pure metals the vacancy's energy was 0.3 eV from the measured one on average and up to 1.1 eV off; no alloy or metallic compound was checked, and of magnetic compounds only two oxides, whose O vacancies were 0.3 and 0.9 eV too high."}, "notes": ["It is in an antiferromagnetic supercell of 96 atoms that repeats every 10.2 Å.", "In the compound the chemical potential of Ti is at most its element's, and wherever it is lower, the vacancy costs less by as much.", "The remaining notes are on the crystal's structure and ground state.", "r²SCAN can give a metal moments that are too large, or that the real one lacks, and can choose the wrong order."], "caution": "The crystal's structure or ground state is in some doubt; see the notes after the results.", "structure": {"cell": {"a": 4.18}, "sites": [["Ti", "1a", 0, 0, 0], ["V", "3c", 0, 0.5, 0.5], ["N", "1b", 0.5, 0.5, 0.5], ["N", "3d", 0.5, 0, 0]], "relaxed_in": "r²SCAN", "starting_structure": "an ordered model of a disordered alloy, made by putting other elements into a structure from the Materials Project or the Crystallography Open Database and relaxing it with the learned potential PET-OMat"}, "values": {"formation_energy_with_its_atom_put_in_its_element_eV": 3.87, "the_same_with_no_atom_moved_eV": 5.06, "element_as": "ω-Ti (space group P6/mmm, lower in r²SCAN than its usual form)", "change_of_net_moment_muB": 0.2}, "ground_state": {"method": "r²SCAN", "program": "dft", "energy_above_hull_meV_per_atom": 70, "magnetic_order": "antiferromagnetic"}, "notes_on_the_results": {"notes": ["Relaxing moves the nearest atoms: 6 N by 0.04 Å outwards on average.", "The vacancy is set against the supercell relaxed without it, which lies 0.15 eV under the undistorted crystal. A learned potential (PET-OMat) finds the crystal itself ready to distort, as DFT does, so DFT started from the undistorted crystal. Other minima weren't looked for, and one may be lower.", "The remaining notes are on the crystal's structure and ground state.", "In its magnetic order, a distortion strains the crystal by up to 0.5%, which is averaged out in the structure that is given."]}, "run_times": {"this_property": ["The learned potential PET-OMat, relaxations of a supercell with a vacancy (95 atoms, 1 defect position): 43 s on 16 vCPUs (AMD EPYC).", "r²SCAN relaxation in a fixed cell, 2 runs (3×3×3 k-mesh, spin-polarised): 5.7 min (96 atoms, 10 steps) and 7.9 min (95 atoms, 15 steps) on 16 vCPUs (AMD EPYC).", "r²SCAN single point, 4 runs (spin-polarised): from 57 s (16 atoms, 1,080 k-points) to 11 min (95 atoms, 180 k-points) on 16 vCPUs (AMD EPYC), summing to 24 min.", "r²SCAN single point (16 atoms, 162 k-points, spin-polarised): 20 s on 4 vCPUs (AMD EPYC).", "Together these used 10 vCPU-hours.", "Its runs, timed or not, include those on the perfect crystal, but not any shared ones behind its element's energy."]}}